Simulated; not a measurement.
{"formula": "K3IO5", "space_group": "P4/nmm", "property": "dielectric response", "method": {"name": "r²SCAN perturbation theory, at 0 K", "program": "dft", "known_error": "In our tests against measurements, in r²SCAN, electronic permittivities of main-group and closed-shell compounds were typically 4% too high (65 crystals)."}, "notes": ["The indices and the reflectance, at normal incidence, hold well below the gap and above the vibrations, and the polarisability is by Clausius and Mossotti's relation. A single permittivity is a mean over directions, and the single index and the reflectance follow from the mean electronic permittivity. The principal indices are listed lowest first, and the birefringence is their spread.", "Tensors have x along a and y in the plane of a and b, and a Born tensor is that of the atom at its site's listed position, with a row for each direction of the field. An element's sites are numbered in the structure's order.", "The listed frequencies are harmonic, at Γ and transverse, with each degenerate set given once, and a negative one is imaginary. Stability away from Γ wasn't calculated.", "The values leave out spin–orbit coupling.", "The remaining notes are on the crystal's structure and ground state.", "The gap in r²SCAN is typically 20 to 30% too narrow, by our tests."], "structure": {"origin_choice": 2, "cell": {"a": 6.233, "c": 8.121}, "sites": [["K", "2a", 0.75, 0.25, 0], ["K", "2b", 0.75, 0.25, 0.5], ["K", "2c", 0.25, 0.25, 0.2101], ["I", "2c", 0.25, 0.25, 0.7413], ["O", "2c", 0.25, 0.25, 0.5196], ["O", "8j", 0.0444, 0.0444, 0.7874]], "relaxed_in": "r²SCAN", "starting_structure": "a calculated one from the Materials Project"}, "values": {"static_permittivity": null, "electronic_permittivity": 2.62, "ionic_permittivity": null, "refractive_index": 1.62, "principal_refractive_indices": [1.566, 1.644, 1.644], "birefringence": 0.078, "reflectance_below_the_gap": 0.056, "electronic_polarisability_Å3_per_formula_unit": 13.2, "static_permittivity_tensor": null, "electronic_permittivity_tensor": [[2.7, 0, 0], [0, 2.7, 0], [0, 0, 2.45]], "born_charges_e": [{"site": "K1", "mean": 1.17, "tensor": [[1.11, 0, 0], [0, 1.11, 0], [0, 0, 1.29]]}, {"site": "K2", "mean": 1.16, "tensor": [[1.18, 0, 0], [0, 1.18, 0], [0, 0, 1.12]]}, {"site": "K3", "mean": 1.35, "tensor": [[1.41, 0, 0], [0, 1.41, 0], [0, 0, 1.23]]}, {"site": "I", "mean": 3.61, "tensor": [[4.02, 0, 0], [0, 4.02, 0], [0, 0, 2.8]]}, {"site": "O1", "mean": -1.43, "tensor": [[-1.13, 0, 0], [0, -1.13, 0], [0, 0, -2.04]]}, {"site": "O2", "mean": -1.46, "tensor": [[-1.65, -0.42, 0.15], [-0.42, -1.65, 0.15], [0.19, 0.19, -1.1]]}], "infrared_active_frequencies_cm-1": [56, 77, 78, 144, 149, 168, 168, 302, 340, 412, 708, 735, 816], "permittivity_that_each_adds": null, "other_optical_frequencies_cm-1": [-71, 44, 52, 60, 64, 87, 99, 101, 105, 136, 137, 149, 183, 319, 369, 419, 476, 485, 656, 666, 717, 734, 809], "highest_polar_longitudinal_frequency_cm-1": 845}, "ground_state": {"method": "r²SCAN", "program": "dft", "energy_above_hull_meV_per_atom": 18, "magnetic_order": "none"}, "notes_on_the_results": {"notes": ["The static permittivity is too unsure to count as a result. A vibration at Γ is imaginary, at 71i cm⁻¹, so in r²SCAN the crystal would distort, unless zero-point motion or heat holds it. The ions' response holds only at a minimum. Moving the atoms along the vibration at 71i cm⁻¹ would lower the space group to P-42_1m. As calculated, the static permittivity would be 9.21 in the plane of a and b and 9.58 along c, with a mean of 9.33.", "The lowest optical vibration's kinetic energy is 100% O, and the highest one's 89% O and 11% I.", "By site, the lowest vibration's kinetic energy is 100% O2.", "The structure's symmetry forbids piezoelectricity.", "The remaining notes are on the crystal's structure and ground state.", "The crystal's relaxation began in space group P4/ncc with 36 atoms in the primitive cell, and ended within 0.03 Å of the higher symmetry of space group P4/nmm.", "The crystal lies 18 meV per atom above another structure of this formula, one built by analogy in space group P3_121."]}, "run_times": {"this_property": ["r²SCAN DFPT Γ-point phonons, permittivity and Born charges with their ground state (18 atoms, 54 k-points, further k-points of its own for the field's response): 36 s on 16 vCPUs (AMD EPYC)."]}}